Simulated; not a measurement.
{"formula": "Al2Si4O11", "space_group": "P-1", "property": "electric field gradients and quadrupole couplings", "method": {"name": "r²SCAN+rVV10", "program": "dft", "known_error": "In our tests on 74 crystals, 83 quadrupole couplings of various elements lay typically 10% from the measured ones, and within 25% four times in five, though small ones can be far off."}, "notes": ["The gradients are for atoms at rest. Vzz is the tensor's principal value of largest size. A coupling is the size of eQVzz/h, for the isotope's tabulated quadrupole moment Q (Stone, IAEA, INDC(NDS)-0833, 2021). A site's number counts its element's sites in the structure's order.", "The remaining notes are on the crystal's structure and ground state.", "The gap in r²SCAN+rVV10 is typically 20 to 30% too narrow, by our tests."], "caution": "Some of these results are doubtful; see the notes after them.", "values": {"sites": {"Al": {"Vzz_1e21_V_per_m2": -3.08, "asymmetry": 0.54, "Vzz_axis": "towards a neighbouring O", "isotope": "27Al", "quadrupole_coupling_size_MHz": 10.9, "highest_NQR_line_MHz": 3.12}, "Si1": {"Vzz_1e21_V_per_m2": 1.08, "asymmetry": 0.34}, "Si2": {"Vzz_1e21_V_per_m2": 1.23, "asymmetry": 0.31}, "O1": {"Vzz_1e21_V_per_m2": -4.68, "asymmetry": 0.72, "isotope": "17O", "quadrupole_coupling_size_MHz": 2.89, "highest_NQR_line_MHz": 0.801}, "O2": {"Vzz_1e21_V_per_m2": 8.65, "asymmetry": 0.27, "isotope": "17O", "quadrupole_coupling_size_MHz": 5.35, "highest_NQR_line_MHz": 1.58}, "O3": {"Vzz_1e21_V_per_m2": 5.76, "asymmetry": 0.87, "isotope": "17O", "quadrupole_coupling_size_MHz": 3.56, "highest_NQR_line_MHz": 0.963}, "O4": {"Vzz_1e21_V_per_m2": 8.69, "asymmetry": 0.26, "isotope": "17O", "quadrupole_coupling_size_MHz": 5.38, "highest_NQR_line_MHz": 1.59}, "O5": {"Vzz_1e21_V_per_m2": 9.79, "asymmetry": 0.07, "isotope": "17O", "quadrupole_coupling_size_MHz": 6.06, "highest_NQR_line_MHz": 1.82}, "O6": {"Vzz_1e21_V_per_m2": 5.84, "asymmetry": 0.88, "isotope": "17O", "quadrupole_coupling_size_MHz": 3.62, "highest_NQR_line_MHz": 0.976}}}, "structure": {"cell": {"a": 5.181, "b": 5.188, "c": 9.363, "alpha": 85.86, "beta": 79.26, "gamma": 61.36}, "sites": [["Al", "2i", 0.1879, 0.1873, -0.0002], ["Si", "2i", 0.2325, 0.5103, 0.7021], ["Si", "2i", 0.4128, 0.137, 0.2993], ["O", "1a", 0, 0, 0], ["O", "2i", 0.0612, 0.2811, 0.3687], ["O", "2i", 0.1163, 0.4895, 0.8749], ["O", "2i", 0.3998, 0.1813, 0.6319], ["O", "2i", 0.4612, 0.6431, 0.6755], ["O", "2i", 0.449, 0.0757, 0.1259]], "relaxed_in": "r²SCAN+rVV10", "starting_structure": "a measured one from the Crystallography Open Database"}, "ground_state": {"method": "r²SCAN+rVV10", "program": "dft", "energy_above_hull_meV_per_atom": 55, "magnetic_order": "none"}, "notes_on_the_results": {"notes": ["By Löwdin's projections, Al's p orbital along the axis of Vzz holds 0.38 electrons, and the two across it 0.39 each on average. These counts move charge from anions to cations, so they compare only between sites with like neighbours, and to about 0.03 electron. So small an imbalance says little about the gradient.", "Where the asymmetry is near 1, Vzz's sign and axis say little."]}, "run_times": {"this_property": ["r²SCAN+rVV10 single point with electric field gradients (17 atoms, 196 k-points): 15 s on 16 vCPUs (AMD EPYC).", "r²SCAN+rVV10 single point (17 atoms, 196 k-points): 8 s on 16 vCPUs (AMD EPYC).", "Together these used 6.1 vCPU-minutes."]}}